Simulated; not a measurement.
{"formula": "Y2HfSe5", "space_group": "Pnma", "property": "spin–orbit splittings at the band edges", "method": {"name": "r²SCAN with spin–orbit coupling", "program": "dft", "known_error": "In our tests on 11 semiconductors with no atom heavier than tellurium, r²SCAN's split-off energies were typically 5% under the measured ones (in Carrier and Wei, arXiv:cond-mat/0403409), while its gaps are usually too narrow, and its spin splittings have had only one test against measurement (Sakano et al., arXiv:1205.3005)."}, "notes": ["The bands, and so the gap, were made self-consistent with spin–orbit coupling, with no atom moved.", "The crystal has an inversion, which with time reversal keeps every level twofold, so no band's spins are split.", "The remaining notes are on the crystal's structure and ground state.", "The gap in r²SCAN is typically 20 to 30% too narrow, by our tests.", "With spin–orbit coupling a gap in r²SCAN is usually too narrow, so it needn't be nearer the real one than the gap without."], "caution": "Some of these results are doubtful; see the notes after them.", "structure": {"cell": {"a": 12.139, "b": 8.064, "c": 7.615}, "sites": [["Y", "8d", 0.1798, 0.0042, 0.0203], ["Hf", "4c", 0.4955, 0.25, 0.0767], ["Se", "4c", 0.2071, 0.25, 0.3097], ["Se", "4c", 0.3211, 0.25, 0.8304], ["Se", "4c", 0.4965, 0.25, 0.4474], ["Se", "8d", 0.0945, 0.0363, 0.66]], "relaxed_in": "r²SCAN", "starting_structure": "a guess, made by putting other elements into another crystal's structure, and relaxing or resizing it with learned potentials"}, "values": {"r²SCAN_gap_without_the_coupling_eV": 1.25, "r²SCAN_gap_with_the_coupling_eV": 1.14, "valence_top_at": "Γ", "conduction_bottom_at": "Γ", "valence_spin_splitting_meV": 0, "valence_spin_splitting_coefficient_α_eV_Å": 0, "conduction_spin_splitting_meV": 0, "conduction_spin_splitting_coefficient_α_eV_Å": 0}, "ground_state": {"method": "r²SCAN", "program": "dft", "energy_above_hull_meV_per_atom": 58, "magnetic_order": "none"}, "notes_on_the_results": {"notes": ["Without the coupling, the valence edge at Γ has three levels within 315 meV. With it, the second pair of levels there lies 183 meV lower than the first, and the third 596 meV lower. The closest fit to one threefold level has a split-off energy of 450 meV. That doesn't count as a value, since levels so far apart may be unrelated, and fit by chance.", "Without the coupling, the conduction edge isn't a threefold level that lies clear of the other bands, so it gets no split-off energy.", "The remaining notes are on the crystal's structure and ground state.", "The ground state's band edges weren't searched for again with spin–orbit coupling, so its gap with that may be too wide."]}, "run_times": {"this_property": ["r²SCAN+SOC single point with band energies (32 atoms, 18 k-points, with a search for the band edges over many further k-points): 99 s on 16 vCPUs (Intel Xeon)."]}}